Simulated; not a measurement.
{"series": "on α-cristobalite SiO₂(101) with 4.9 single silanols per nm²: first NbCl₅ binds at O–H and loses Cl as HCl; and in this step a molecule swaps Et for the grafted group's Cl", "what_changes": "the molecule", "about": "These values are gathered from the members' own records, and the series may have further members that aren't given here. A pair of members is compared in the methods that have both. The methods disagree on it if two put it in opposite orders, each by more than any stated margin, and it's otherwise too close to tell if one is within that margin. Signs are counted likewise. A percentage is null where the mean size is within the margin. Agreement between methods doesn't show that they're right.", "quantities": [{"quantity": "the barrier from the lowest earlier minimum on the surface to the saddle, in eV", "methods_and_checks": [{"for": ["AlEt₃ monomer"], "about": "Plane-wave PAW DFT on slabs in VASP 6.6.1, with no zero-point terms. A learned potential proposed the structures, r²SCAN+rVV10 converged them, and any other method is a single point on those. This sort of step hasn't been checked against measurements. Where 17 of our saddles' energies from the gas were set against experiments, mostly for small molecules on silicon and metals, r²SCAN+rVV10 was off by 0.38 eV on average (70% of their mean size), and too low in 16. On the same structures the error was 0.30 eV (55%) in rev-vdW-DF2, 0.28 eV (51%) in RPBE. These checks, and any counts of repeated searches, are from calculations in our DFT code, another code. On our DFT code's structures for 81 cases, VASP's barriers and energies differed from that code's by a mean 0.016 eV in r²SCAN+rVV10 (1.4% of their mean size), by 0.009 eV or less in HSE06-D3(BJ) and RPBE (under 1%), and by 0.031 eV in rev-vdW-DF2 (3%). In the 38 quickest of 64 cases that were repeated whole, r²SCAN+rVV10's values differed by a median 0.013 eV (1%). But three of those searches ended with another path or site, and had values up to fourfold, or 1.5 eV, apart. RPBE has no dispersion term, so can put a state that dispersion binds, as it does a large adsorbed molecule, far too high. The methods' agreement is therefore also counted without it."}, {"for": ["BEt₃", "ZnEt₂"], "about": "Plane-wave PAW DFT on slabs in VASP 6.6.1, with no zero-point terms. A learned potential proposed the structures, r²SCAN+rVV10 converged them, and any other method is a single point on those. This sort of step hasn't been checked against measurements. Where 17 of our saddles' energies from the gas were set against experiments, mostly for small molecules on silicon and metals, r²SCAN+rVV10 was off by 0.38 eV on average (70% of their mean size), and too low in 16. On the same structures the error was 0.30 eV (55%) in rev-vdW-DF2, 0.28 eV (51%) in RPBE. These checks, and any counts of repeated searches, are from calculations in our DFT code, another code. On our DFT code's structures for 81 cases, VASP's barriers and energies differed from that code's by a mean 0.016 eV in r²SCAN+rVV10 (1.4% of their mean size), by 0.009 eV or less in HSE06-D3(BJ) and RPBE (under 1%), and by 0.031 eV in rev-vdW-DF2 (3%). In the 38 quickest of 64 cases that were repeated whole, r²SCAN+rVV10's values differed by a median 0.013 eV (1%). But three of those searches ended with another path or site, and had values up to fourfold, or 1.5 eV, apart. RPBE has no dispersion term, so can put a state that dispersion binds, as it does a large adsorbed molecule, far too high. The methods' agreement is therefore also counted without it. A value “on a cluster” is a hybrid's on the slab, corrected to the named method on a cluster that is cut from it, and so isn't independent of that hybrid's."}], "members": [{"member": "AlEt₃ monomer", "r²SCAN+rVV10": 0.33, "HSE06-D3(BJ)": 0.34, "rev-vdW-DF2": 0.29, "RPBE": 0.43}, {"member": "BEt₃", "r²SCAN+rVV10": 1.04, "HSE06-D3(BJ)": 0.96, "rev-vdW-DF2": 0.96, "RPBE": 1.09, "ωB97M-V on a cluster": 1.06}, {"member": "ZnEt₂", "r²SCAN+rVV10": 0.14, "HSE06-D3(BJ)": 0.06, "rev-vdW-DF2": 0.19, "RPBE": 0.22, "ωB97M-V on a cluster": 0.16}], "agreement": {"margin": 0.03, "all methods but RPBE and ωB97M-V on a cluster": {"on_each_member's_sign": {"agree": 3, "disagree": 0}, "on_each_pair's_order": {"agree": 3, "disagree": 0}}, "all methods": {"on_each_member's_sign": {"agree": 3, "disagree": 0}, "on_each_pair's_order": {"agree": 3, "disagree": 0}}, "HSE06-D3(BJ) against r²SCAN+rVV10": {"on_each_member's_sign": {"agree": 3, "disagree": 0}, "on_each_pair's_order": {"agree": 3, "disagree": 0}, "mean_difference": -0.05, "mean_absolute_difference_as_percent_of_the_mean_size": 11.3, "mean_absolute_difference_in_changes_between_members_as_percent_of_their_mean_size": 10.0}, "rev-vdW-DF2 against r²SCAN+rVV10": {"on_each_member's_sign": {"agree": 3, "disagree": 0}, "on_each_pair's_order": {"agree": 3, "disagree": 0}, "mean_difference": -0.0233, "mean_absolute_difference_as_percent_of_the_mean_size": 11.3, "mean_absolute_difference_in_changes_between_members_as_percent_of_their_mean_size": 14.4}, "RPBE against r²SCAN+rVV10": {"on_each_member's_sign": {"agree": 3, "disagree": 0}, "on_each_pair's_order": {"agree": 3, "disagree": 0}, "mean_difference": 0.0767, "mean_absolute_difference_as_percent_of_the_mean_size": 15.2, "mean_absolute_difference_in_changes_between_members_as_percent_of_their_mean_size": 5.6}, "ωB97M-V on a cluster against r²SCAN+rVV10": {"on_each_member's_sign": {"agree": 2, "disagree": 0}, "on_each_pair's_order": {"agree": 1, "disagree": 0}, "mean_difference": 0.02, "mean_absolute_difference_as_percent_of_the_mean_size": 3.4, "mean_absolute_difference_in_changes_between_members_as_percent_of_their_mean_size": 0.0}}}, {"quantity": "the largest rise on the whole way from the reactants to the products, any desorption included, in eV", "methods_and_checks": [{"for": ["AlEt₃ monomer"], "about": "Plane-wave PAW DFT on slabs in VASP 6.6.1, with no zero-point terms. A learned potential proposed the structures, r²SCAN+rVV10 converged them, and any other method is a single point on those. This sort of step hasn't been checked against measurements. Where 17 of our saddles' energies from the gas were set against experiments, mostly for small molecules on silicon and metals, r²SCAN+rVV10 was off by 0.38 eV on average (70% of their mean size), and too low in 16. On the same structures the error was 0.30 eV (55%) in rev-vdW-DF2, 0.28 eV (51%) in RPBE. These checks, and any counts of repeated searches, are from calculations in our DFT code, another code. On our DFT code's structures for 81 cases, VASP's barriers and energies differed from that code's by a mean 0.016 eV in r²SCAN+rVV10 (1.4% of their mean size), by 0.009 eV or less in HSE06-D3(BJ) and RPBE (under 1%), and by 0.031 eV in rev-vdW-DF2 (3%). In the 38 quickest of 64 cases that were repeated whole, r²SCAN+rVV10's values differed by a median 0.013 eV (1%). But three of those searches ended with another path or site, and had values up to fourfold, or 1.5 eV, apart. RPBE has no dispersion term, so can put a state that dispersion binds, as it does a large adsorbed molecule, far too high. The methods' agreement is therefore also counted without it."}, {"for": ["BEt₃", "ZnEt₂"], "about": "Plane-wave PAW DFT on slabs in VASP 6.6.1, with no zero-point terms. A learned potential proposed the structures, r²SCAN+rVV10 converged them, and any other method is a single point on those. This sort of step hasn't been checked against measurements. Where 17 of our saddles' energies from the gas were set against experiments, mostly for small molecules on silicon and metals, r²SCAN+rVV10 was off by 0.38 eV on average (70% of their mean size), and too low in 16. On the same structures the error was 0.30 eV (55%) in rev-vdW-DF2, 0.28 eV (51%) in RPBE. These checks, and any counts of repeated searches, are from calculations in our DFT code, another code. On our DFT code's structures for 81 cases, VASP's barriers and energies differed from that code's by a mean 0.016 eV in r²SCAN+rVV10 (1.4% of their mean size), by 0.009 eV or less in HSE06-D3(BJ) and RPBE (under 1%), and by 0.031 eV in rev-vdW-DF2 (3%). In the 38 quickest of 64 cases that were repeated whole, r²SCAN+rVV10's values differed by a median 0.013 eV (1%). But three of those searches ended with another path or site, and had values up to fourfold, or 1.5 eV, apart. RPBE has no dispersion term, so can put a state that dispersion binds, as it does a large adsorbed molecule, far too high. The methods' agreement is therefore also counted without it. A value “on a cluster” is a hybrid's on the slab, corrected to the named method on a cluster that is cut from it, and so isn't independent of that hybrid's."}], "members": [{"member": "AlEt₃ monomer", "r²SCAN+rVV10": 1.36, "HSE06-D3(BJ)": 1.35, "rev-vdW-DF2": 1.24, "RPBE": 0.5}, {"member": "BEt₃", "r²SCAN+rVV10": 1.04, "HSE06-D3(BJ)": 0.96, "rev-vdW-DF2": 0.96, "RPBE": 1.53, "ωB97M-V on a cluster": 1.06}, {"member": "ZnEt₂", "r²SCAN+rVV10": 1.0, "HSE06-D3(BJ)": 0.92, "rev-vdW-DF2": 0.78, "RPBE": 0.74, "ωB97M-V on a cluster": 1.0}], "agreement": {"margin": 0.03, "all methods but RPBE and ωB97M-V on a cluster": {"on_each_member's_sign": {"agree": 3, "disagree": 0}, "on_each_pair's_order": {"agree": 3, "disagree": 0}}, "all methods": {"on_each_member's_sign": {"agree": 3, "disagree": 0}, "on_each_pair's_order": {"agree": 1, "disagree": 2}}, "HSE06-D3(BJ) against r²SCAN+rVV10": {"on_each_member's_sign": {"agree": 3, "disagree": 0}, "on_each_pair's_order": {"agree": 3, "disagree": 0}, "mean_difference": -0.0567, "mean_absolute_difference_as_percent_of_the_mean_size": 5.0, "mean_absolute_difference_in_changes_between_members_as_percent_of_their_mean_size": 19.4}, "rev-vdW-DF2 against r²SCAN+rVV10": {"on_each_member's_sign": {"agree": 3, "disagree": 0}, "on_each_pair's_order": {"agree": 3, "disagree": 0}, "mean_difference": -0.14, "mean_absolute_difference_as_percent_of_the_mean_size": 12.4, "mean_absolute_difference_in_changes_between_members_as_percent_of_their_mean_size": 38.9}, "RPBE against r²SCAN+rVV10": {"on_each_member's_sign": {"agree": 3, "disagree": 0}, "on_each_pair's_order": {"agree": 1, "disagree": 2}, "mean_difference": -0.21, "mean_absolute_difference_as_percent_of_the_mean_size": 47.4, "mean_absolute_difference_in_changes_between_members_as_percent_of_their_mean_size": 375.0}, "ωB97M-V on a cluster against r²SCAN+rVV10": {"on_each_member's_sign": {"agree": 2, "disagree": 0}, "on_each_pair's_order": {"agree": 1, "disagree": 0}, "mean_difference": 0.01, "mean_absolute_difference_as_percent_of_the_mean_size": 1.0, "mean_absolute_difference_in_changes_between_members_as_percent_of_their_mean_size": 50.0}}}, {"quantity": "the saddle's energy from the gas, in eV", "methods_and_checks": [{"for": ["AlEt₃ monomer"], "about": "Plane-wave PAW DFT on slabs in VASP 6.6.1, with no zero-point terms. A learned potential proposed the structures, r²SCAN+rVV10 converged them, and any other method is a single point on those. This sort of step hasn't been checked against measurements. Where 17 of our saddles' energies from the gas were set against experiments, mostly for small molecules on silicon and metals, r²SCAN+rVV10 was off by 0.38 eV on average (70% of their mean size), and too low in 16. On the same structures the error was 0.30 eV (55%) in rev-vdW-DF2, 0.28 eV (51%) in RPBE. These checks, and any counts of repeated searches, are from calculations in our DFT code, another code. On our DFT code's structures for 81 cases, VASP's barriers and energies differed from that code's by a mean 0.016 eV in r²SCAN+rVV10 (1.4% of their mean size), by 0.009 eV or less in HSE06-D3(BJ) and RPBE (under 1%), and by 0.031 eV in rev-vdW-DF2 (3%). In the 38 quickest of 64 cases that were repeated whole, r²SCAN+rVV10's values differed by a median 0.013 eV (1%). But three of those searches ended with another path or site, and had values up to fourfold, or 1.5 eV, apart. RPBE has no dispersion term, so can put a state that dispersion binds, as it does a large adsorbed molecule, far too high. The methods' agreement is therefore also counted without it."}, {"for": ["BEt₃", "ZnEt₂"], "about": "Plane-wave PAW DFT on slabs in VASP 6.6.1, with no zero-point terms. A learned potential proposed the structures, r²SCAN+rVV10 converged them, and any other method is a single point on those. This sort of step hasn't been checked against measurements. Where 17 of our saddles' energies from the gas were set against experiments, mostly for small molecules on silicon and metals, r²SCAN+rVV10 was off by 0.38 eV on average (70% of their mean size), and too low in 16. On the same structures the error was 0.30 eV (55%) in rev-vdW-DF2, 0.28 eV (51%) in RPBE. These checks, and any counts of repeated searches, are from calculations in our DFT code, another code. On our DFT code's structures for 81 cases, VASP's barriers and energies differed from that code's by a mean 0.016 eV in r²SCAN+rVV10 (1.4% of their mean size), by 0.009 eV or less in HSE06-D3(BJ) and RPBE (under 1%), and by 0.031 eV in rev-vdW-DF2 (3%). In the 38 quickest of 64 cases that were repeated whole, r²SCAN+rVV10's values differed by a median 0.013 eV (1%). But three of those searches ended with another path or site, and had values up to fourfold, or 1.5 eV, apart. RPBE has no dispersion term, so can put a state that dispersion binds, as it does a large adsorbed molecule, far too high. The methods' agreement is therefore also counted without it. A value “on a cluster” is a hybrid's on the slab, corrected to the named method on a cluster that is cut from it, and so isn't independent of that hybrid's."}], "members": [{"member": "AlEt₃ monomer", "r²SCAN+rVV10": -0.99, "HSE06-D3(BJ)": -1.08, "rev-vdW-DF2": -0.86, "RPBE": 0.5}, {"member": "BEt₃", "r²SCAN+rVV10": 0.44, "HSE06-D3(BJ)": 0.35, "rev-vdW-DF2": 0.43, "RPBE": 1.53, "ωB97M-V on a cluster": 0.45}, {"member": "ZnEt₂", "r²SCAN+rVV10": -0.55, "HSE06-D3(BJ)": -0.62, "rev-vdW-DF2": -0.37, "RPBE": 0.74, "ωB97M-V on a cluster": -0.48}], "agreement": {"margin": 0.03, "all methods but RPBE and ωB97M-V on a cluster": {"on_each_member's_sign": {"agree": 3, "disagree": 0}, "on_each_pair's_order": {"agree": 3, "disagree": 0}}, "all methods": {"on_each_member's_sign": {"agree": 1, "disagree": 2}, "on_each_pair's_order": {"agree": 3, "disagree": 0}}, "HSE06-D3(BJ) against r²SCAN+rVV10": {"on_each_member's_sign": {"agree": 3, "disagree": 0}, "on_each_pair's_order": {"agree": 3, "disagree": 0}, "mean_difference": -0.0833, "mean_absolute_difference_as_percent_of_the_mean_size": 12.6, "mean_absolute_difference_in_changes_between_members_as_percent_of_their_mean_size": 1.4}, "rev-vdW-DF2 against r²SCAN+rVV10": {"on_each_member's_sign": {"agree": 3, "disagree": 0}, "on_each_pair's_order": {"agree": 3, "disagree": 0}, "mean_difference": 0.1, "mean_absolute_difference_as_percent_of_the_mean_size": 16.2, "mean_absolute_difference_in_changes_between_members_as_percent_of_their_mean_size": 13.3}, "RPBE against r²SCAN+rVV10": {"on_each_member's_sign": {"agree": 1, "disagree": 2}, "on_each_pair's_order": {"agree": 3, "disagree": 0}, "mean_difference": 1.29, "mean_absolute_difference_as_percent_of_the_mean_size": 195.5, "mean_absolute_difference_in_changes_between_members_as_percent_of_their_mean_size": 28.0}, "ωB97M-V on a cluster against r²SCAN+rVV10": {"on_each_member's_sign": {"agree": 2, "disagree": 0}, "on_each_pair's_order": {"agree": 1, "disagree": 0}, "mean_difference": 0.04, "mean_absolute_difference_as_percent_of_the_mean_size": 8.1, "mean_absolute_difference_in_changes_between_members_as_percent_of_their_mean_size": 6.1}}}, {"quantity": "the adsorption energy, in eV", "methods_and_checks": [{"for": ["AlEt₃ monomer"], "about": "Plane-wave PAW DFT on slabs in VASP 6.6.1, with no zero-point terms. A learned potential proposed the structures, r²SCAN+rVV10 converged them, and any other method is a single point on those. This sort of step hasn't been checked against measurements. Where 17 of our saddles' energies from the gas were set against experiments, mostly for small molecules on silicon and metals, r²SCAN+rVV10 was off by 0.38 eV on average (70% of their mean size), and too low in 16. On the same structures the error was 0.30 eV (55%) in rev-vdW-DF2, 0.28 eV (51%) in RPBE. These checks, and any counts of repeated searches, are from calculations in our DFT code, another code. On our DFT code's structures for 81 cases, VASP's barriers and energies differed from that code's by a mean 0.016 eV in r²SCAN+rVV10 (1.4% of their mean size), by 0.009 eV or less in HSE06-D3(BJ) and RPBE (under 1%), and by 0.031 eV in rev-vdW-DF2 (3%). In the 38 quickest of 64 cases that were repeated whole, r²SCAN+rVV10's values differed by a median 0.013 eV (1%). But three of those searches ended with another path or site, and had values up to fourfold, or 1.5 eV, apart. RPBE has no dispersion term, so can put a state that dispersion binds, as it does a large adsorbed molecule, far too high. The methods' agreement is therefore also counted without it."}, {"for": ["BEt₃", "ZnEt₂"], "about": "Plane-wave PAW DFT on slabs in VASP 6.6.1, with no zero-point terms. A learned potential proposed the structures, r²SCAN+rVV10 converged them, and any other method is a single point on those. This sort of step hasn't been checked against measurements. Where 17 of our saddles' energies from the gas were set against experiments, mostly for small molecules on silicon and metals, r²SCAN+rVV10 was off by 0.38 eV on average (70% of their mean size), and too low in 16. On the same structures the error was 0.30 eV (55%) in rev-vdW-DF2, 0.28 eV (51%) in RPBE. These checks, and any counts of repeated searches, are from calculations in our DFT code, another code. On our DFT code's structures for 81 cases, VASP's barriers and energies differed from that code's by a mean 0.016 eV in r²SCAN+rVV10 (1.4% of their mean size), by 0.009 eV or less in HSE06-D3(BJ) and RPBE (under 1%), and by 0.031 eV in rev-vdW-DF2 (3%). In the 38 quickest of 64 cases that were repeated whole, r²SCAN+rVV10's values differed by a median 0.013 eV (1%). But three of those searches ended with another path or site, and had values up to fourfold, or 1.5 eV, apart. RPBE has no dispersion term, so can put a state that dispersion binds, as it does a large adsorbed molecule, far too high. The methods' agreement is therefore also counted without it. A value “on a cluster” is a hybrid's on the slab, corrected to the named method on a cluster that is cut from it, and so isn't independent of that hybrid's."}], "members": [{"member": "AlEt₃ monomer", "note": "In its adsorbed state a bond of the surface's own has already changed.", "r²SCAN+rVV10": -1.32, "HSE06-D3(BJ)": -1.42, "rev-vdW-DF2": -1.15, "RPBE": 0.07}, {"member": "BEt₃", "r²SCAN+rVV10": -0.61, "HSE06-D3(BJ)": -0.6, "rev-vdW-DF2": -0.54, "RPBE": 0.44, "ωB97M-V on a cluster": -0.61}, {"member": "ZnEt₂", "r²SCAN+rVV10": -0.69, "HSE06-D3(BJ)": -0.67, "rev-vdW-DF2": -0.56, "RPBE": 0.52, "ωB97M-V on a cluster": -0.64}], "agreement": {"margin": 0.03, "all methods but RPBE and ωB97M-V on a cluster": {"on_each_member's_sign": {"agree": 3, "disagree": 0}, "on_each_pair's_order": {"agree": 2, "disagree": 0, "too_close_to_tell": 1}}, "all methods": {"on_each_member's_sign": {"agree": 0, "disagree": 3}, "on_each_pair's_order": {"agree": 2, "disagree": 1}}, "HSE06-D3(BJ) against r²SCAN+rVV10": {"on_each_member's_sign": {"agree": 3, "disagree": 0}, "on_each_pair's_order": {"agree": 3, "disagree": 0}, "mean_difference": -0.0233, "mean_absolute_difference_as_percent_of_the_mean_size": 5.0, "mean_absolute_difference_in_changes_between_members_as_percent_of_their_mean_size": 16.9}, "rev-vdW-DF2 against r²SCAN+rVV10": {"on_each_member's_sign": {"agree": 3, "disagree": 0}, "on_each_pair's_order": {"agree": 2, "disagree": 0, "too_close_to_tell": 1}, "mean_difference": 0.123, "mean_absolute_difference_as_percent_of_the_mean_size": 14.1, "mean_absolute_difference_in_changes_between_members_as_percent_of_their_mean_size": 14.1}, "RPBE against r²SCAN+rVV10": {"on_each_member's_sign": {"agree": 0, "disagree": 3}, "on_each_pair's_order": {"agree": 2, "disagree": 1}, "mean_difference": 1.22, "mean_absolute_difference_as_percent_of_the_mean_size": 139.3, "mean_absolute_difference_in_changes_between_members_as_percent_of_their_mean_size": 47.9}, "ωB97M-V on a cluster against r²SCAN+rVV10": {"on_each_member's_sign": {"agree": 2, "disagree": 0}, "on_each_pair's_order": {"agree": 0, "disagree": 0, "too_close_to_tell": 1}, "mean_difference": 0.025, "mean_absolute_difference_as_percent_of_the_mean_size": 3.8, "mean_absolute_difference_in_changes_between_members_as_percent_of_their_mean_size": 62.5}}}, {"quantity": "the reaction energy, in eV", "methods_and_checks": [{"for": ["AlEt₃ monomer"], "about": "Plane-wave PAW DFT on slabs in VASP 6.6.1, with no zero-point terms. A learned potential proposed the structures, r²SCAN+rVV10 converged them, and any other method is a single point on those. This sort of step hasn't been checked against measurements. Where 17 of our saddles' energies from the gas were set against experiments, mostly for small molecules on silicon and metals, r²SCAN+rVV10 was off by 0.38 eV on average (70% of their mean size), and too low in 16. On the same structures the error was 0.30 eV (55%) in rev-vdW-DF2, 0.28 eV (51%) in RPBE. These checks, and any counts of repeated searches, are from calculations in our DFT code, another code. On our DFT code's structures for 81 cases, VASP's barriers and energies differed from that code's by a mean 0.016 eV in r²SCAN+rVV10 (1.4% of their mean size), by 0.009 eV or less in HSE06-D3(BJ) and RPBE (under 1%), and by 0.031 eV in rev-vdW-DF2 (3%). In the 38 quickest of 64 cases that were repeated whole, r²SCAN+rVV10's values differed by a median 0.013 eV (1%). But three of those searches ended with another path or site, and had values up to fourfold, or 1.5 eV, apart. RPBE has no dispersion term, so can put a state that dispersion binds, as it does a large adsorbed molecule, far too high. The methods' agreement is therefore also counted without it."}, {"for": ["BEt₃", "ZnEt₂"], "about": "Plane-wave PAW DFT on slabs in VASP 6.6.1, with no zero-point terms. A learned potential proposed the structures, r²SCAN+rVV10 converged them, and any other method is a single point on those. This sort of step hasn't been checked against measurements. Where 17 of our saddles' energies from the gas were set against experiments, mostly for small molecules on silicon and metals, r²SCAN+rVV10 was off by 0.38 eV on average (70% of their mean size), and too low in 16. On the same structures the error was 0.30 eV (55%) in rev-vdW-DF2, 0.28 eV (51%) in RPBE. These checks, and any counts of repeated searches, are from calculations in our DFT code, another code. On our DFT code's structures for 81 cases, VASP's barriers and energies differed from that code's by a mean 0.016 eV in r²SCAN+rVV10 (1.4% of their mean size), by 0.009 eV or less in HSE06-D3(BJ) and RPBE (under 1%), and by 0.031 eV in rev-vdW-DF2 (3%). In the 38 quickest of 64 cases that were repeated whole, r²SCAN+rVV10's values differed by a median 0.013 eV (1%). But three of those searches ended with another path or site, and had values up to fourfold, or 1.5 eV, apart. RPBE has no dispersion term, so can put a state that dispersion binds, as it does a large adsorbed molecule, far too high. The methods' agreement is therefore also counted without it. A value “on a cluster” is a hybrid's on the slab, corrected to the named method on a cluster that is cut from it, and so isn't independent of that hybrid's."}], "members": [{"member": "AlEt₃ monomer", "note": "In RPBE another of its products lies lower.", "r²SCAN+rVV10": -0.54, "HSE06-D3(BJ)": -0.61, "rev-vdW-DF2": -0.45, "RPBE": -0.49}, {"member": "BEt₃", "note": "In RPBE another of its products lies lower.", "r²SCAN+rVV10": 0.35, "HSE06-D3(BJ)": 0.25, "rev-vdW-DF2": 0.4, "RPBE": 0.31}, {"member": "ZnEt₂", "r²SCAN+rVV10": -0.41, "HSE06-D3(BJ)": -0.58, "rev-vdW-DF2": -0.34, "RPBE": -0.47, "ωB97M-V on a cluster": -0.54}], "agreement": {"margin": 0.03, "all methods but RPBE and ωB97M-V on a cluster": {"on_each_member's_sign": {"agree": 3, "disagree": 0}, "on_each_pair's_order": {"agree": 2, "disagree": 0, "too_close_to_tell": 1}}, "all methods": {"on_each_member's_sign": {"agree": 3, "disagree": 0}, "on_each_pair's_order": {"agree": 2, "disagree": 0, "too_close_to_tell": 1}}, "HSE06-D3(BJ) against r²SCAN+rVV10": {"on_each_member's_sign": {"agree": 3, "disagree": 0}, "on_each_pair's_order": {"agree": 2, "disagree": 0, "too_close_to_tell": 1}, "mean_difference": -0.113, "mean_absolute_difference_as_percent_of_the_mean_size": 26.2, "mean_absolute_difference_in_changes_between_members_as_percent_of_their_mean_size": 11.2}, "rev-vdW-DF2 against r²SCAN+rVV10": {"on_each_member's_sign": {"agree": 3, "disagree": 0}, "on_each_pair's_order": {"agree": 3, "disagree": 0}, "mean_difference": 0.07, "mean_absolute_difference_as_percent_of_the_mean_size": 16.2, "mean_absolute_difference_in_changes_between_members_as_percent_of_their_mean_size": 4.5}, "RPBE against r²SCAN+rVV10": {"on_each_member's_sign": {"agree": 3, "disagree": 0}, "on_each_pair's_order": {"agree": 2, "disagree": 0, "too_close_to_tell": 1}, "mean_difference": -0.0167, "mean_absolute_difference_as_percent_of_the_mean_size": 11.5, "mean_absolute_difference_in_changes_between_members_as_percent_of_their_mean_size": 12.4}}}]}